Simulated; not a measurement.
{"formula": "Na6CdCl8", "space_group": "Fm-3m", "property": "point defect", "of": {"defect": "Yb on Na's site"}, "method": {"name": "r²SCAN supercell at one k-point, searched from several starting structures in PBEsol, corrected for its size, and set against HSE06's band edges", "program": "VASP 6.6.1, with our DFT code for the band edges and the permittivity, and pydefect 0.10.1 for the correction", "known_error": "Levels of a 4f shell weren't checked against measurement, but in r²SCAN Eu's lay 1.1 and 2.9 eV nearer the valence band, in two crystals, than an empirical model of spectra puts them; formation energies were 0.5 eV off for Schottky and Frenkel pairs, nearly all in halides, and a like calculation of neutral oxygen vacancies was 0.8 eV off."}, "notes": ["Only the nearest neighbours are listed, so longer bonds may be left out.", "The remaining notes are on the crystal's structure and ground state.", "The gap of a halide in r²SCAN is typically 25 to 35% too narrow, by our tests."], "caution": "Some of these results are doubtful; see the notes after them.", "structure": {"cell": {"a": 11.217}, "sites": [["Na", "24d", 0, 0.25, 0.25], ["Cd", "4a", 0, 0, 0], ["Cl", "8c", 0.25, 0.25, 0.25], ["Cl", "24e", 0.2361, 0, 0]], "relaxed_in": "r²SCAN", "starting_structure": "a calculated one from the Materials Project"}, "values": {"stable_charges": null, "transition_levels": null, "formation_energy_with_fermi_level_at_valence_band_top_eV": null, "formation_energy_with_fermi_level_in_mid_gap_eV": null}, "ground_state": {"method": "r²SCAN", "program": "our DFT code", "energy_above_hull_meV_per_atom": 0, "magnetic_order": "none"}, "notes_on_the_results": {"notes": ["Charges from +2 to −1 were calculated, in a supercell of 60 atoms whose images lie 11.2 Å apart. There, at one mean-value k-point, away from Γ, VASP relaxed 15 defect structures with PBEsol, and then, with r²SCAN, the best at each charge that the defect held. A relaxation stops, often at its first step in the second functional, once it is predicted to gain under 4 meV more in the first or 8 meV in the second, and that gain is counted. One that runs out of steps may have up to 50 meV left. The size correction (after Kumagai and Oba) uses a static permittivity of 5.4.", "The band edges are HSE06's, by our DFT code, 5.6 eV apart. Aligned by the mean electrostatic potential, HSE06's valence-band top lies 0.55 eV below r²SCAN's, and its conduction-band bottom 0.19 eV above r²SCAN's, whose gap is 4.86 eV with the supercell's settings. Unless it is said below, a deep level stays put while those edges move, so its depth changes by that edge's shift.", "The defect's levels aren't settled, since at a charge of −1 a run didn't finish or didn't settle.", "The study goes on without counting those runs of the defect, so none of the numbers below is settled. As the Fermi level rises through the gap, the defect's charge goes from +2 to +1, then −1. (+2/+1) lies 1.78 eV above the valence-band top and 3.82 eV below the conduction-band bottom. (+1/−1) lies 4.78 eV above the valence-band top and 0.82 eV below the conduction-band bottom. It takes more than one electron at once, but there the charge 0 lies 0.02 eV higher, so near that a negative U isn't shown.", "At a charge of +1, it has 6 Cl at 2.74 Å, where Na had 6 Cl at 2.81 Å. At a charge of +2, with one unpaired electron and 87% of the atoms' spin on one Yb, it has 6 Cl at 2.64 Å, where Na had 6 Cl at 2.81 Å. At a charge of −1, it has 6 Cl at 2.69 to 2.82 Å, where Na had 6 Cl at 2.81 Å.", "Formation energy, not settled: 0.01 eV with the Fermi level in mid-gap (−4.57 eV at the valence-band top and 1.17 eV at the conduction-band bottom), under the conditions of growth that favour the defect most, with chemical potentials, counted from the elements at 0 K, of −3.84 eV for Yb and −2.08 eV for Na, in equilibrium with elemental Cd, solid NaCl from the Materials Project and solid Yb₆Cl₁₃ from the Materials Project. Where the energy is below zero, the defect would form until it had moved the Fermi level.", "At a charge of +2 the defect can capture an electron from the conduction-band bottom, which frees 3.82 eV. Its luminescence isn't settled, since with the atoms held the charge of +1 came out below its relaxed state, so these numbers are only for information. The relaxation is −0.15 eV within the cell, and 0.19 eV with the correction for its size, which would put the emission's peak at 3.63 eV.", "At a charge of +2 and −1 at least one starting structure didn't settle, or rearranged the whole cell, and is left out. Where Yb has a partly filled d or f shell, its levels are less sure, since r²SCAN misplaces such a shell. Spin–orbit coupling is left out, though it is strong in the f shell of Yb."]}, "run_times": {"this_property": ["Our DFT code, r²SCAN single point (15 atoms, 3×3×3 k-mesh): 8 s on 4 vCPUs (AMD EPYC).", "Our DFT code, HSE06 single point (15 atoms, 16 k-points): 18 s on 16 vCPUs (AMD EPYC).", "Our DFT code, r²SCAN single point with band energies (15 atoms, 4×4×4 k-mesh, bands at 4 k-points): 8 s on 4 vCPUs (AMD EPYC).", "Our DFT code, r²SCAN DFPT Γ-point phonons, permittivity and Born charges with their ground state (15 atoms, 3×3×3 k-mesh, further k-points of its own for the field's response): 25 s on 16 vCPUs (AMD EPYC).", "pydefect, finite-size charge corrections, 14 runs: 2 to 3 s each on 4 vCPUs, summing to 34 s.", "Its runs, timed or not, include those on the perfect crystal, and any on an element, but not those behind its hull of competing phases."]}}